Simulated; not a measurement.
{"formula": "SrPbMnBr6", "space_group": "P-31c", "property": "altermagnetism and spin splitting", "method": {"name": "r²SCAN+U+rVV10 (U = 1.7 eV on Mn)", "program": "dft", "known_error": "Its classing of a given order agreed with a second analysis for all 137 antiferromagnets in our tests, so it is as sure as the calculated order and structure."}, "notes": ["The values leave out spin–orbit coupling.", "The remaining notes are on the crystal's structure and ground state.", "In our tests on five chlorides and bromides, the gap in r²SCAN with a U was up to 1.5 eV too narrow.", "With spin–orbit coupling a gap in r²SCAN+U+rVV10 is usually too narrow, so it needn't be nearer the real one than the gap without.", "r²SCAN+U+rVV10 can choose the wrong magnetic order, or give one to a crystal that really has none."], "structure": {"cell": {"a": 7.315, "c": 12.768}, "sites": [["Sr", "2c", "1/3", "2/3", 0.25], ["Pb", "2b", 0, 0, 0], ["Mn", "2d", "2/3", "1/3", 0.25], ["Br", "12i", 0.0344, 0.3663, 0.6265]], "relaxed_in": "r²SCAN+U+rVV10 (U = 1.7 eV on Mn)", "starting_structure": "a calculated one from the Alexandria database"}, "values": {"is_altermagnet": false, "largest_spin_moment_within_a_sphere_μB": 4.56}, "ground_state": {"method": "r²SCAN+U+rVV10", "program": "dft", "energy_above_hull_meV_per_atom": 56, "magnetic_order": "antiferromagnetic"}, "notes_on_the_results": {"notes": ["In the calculated order, spins are parallel out to 7.32 Å, and opposed in all of the Mn–Mn pairs at 7.65 Å and in all at 10.59 Å. The real crystal's pattern can be another.", "It isn't an altermagnet, since an inversion takes one spin's atoms to the other's, which makes the two spins' bands the same at every k-point. None of the orders that were searched is one.", "The remaining notes are on the crystal's structure and ground state.", "The spins lie 7.3 Å or more apart and hardly couple, so they would be paramagnetic at all but the lowest temperatures."]}}